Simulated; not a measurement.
{"formula": "C4H5ON2I", "space_group": "P-1", "property": "band gap under pressure", "method": {"name": "r²SCAN+rVV10, from cells of slightly less and more volume with the shape and atoms relaxed, at 0 K", "program": "dft", "known_error": "In our tests of r²SCAN on nine mostly stiff crystals without moments, the gap's dE/d ln V was on average 1.0 eV from the measured one and its dE/dP 7 meV per GPa, though a soft crystal's error per GPa can be many times that."}, "notes": ["Its molecules, chains or layers are only weakly bound to one another, so the modulus, and any slope per GPa, is rough.", "The slopes leave out spin–orbit coupling, which can change them.", "The remaining notes are on the crystal's structure and ground state.", "In a crystal of molecules, the gap in r²SCAN+rVV10 was typically 35 to 45% narrower than by G₀W₀ in our tests."], "caution": "Some of these results are doubtful; see the notes after them.", "structure": {"cell": {"a": 6.323, "b": 7.299, "c": 7.372, "alpha": 97.22, "beta": 98.32, "gamma": 113.52}, "sites": [["C", "2i", 0.0456, 0.1006, 0.2596], ["C", "2i", 0.1228, 0.0947, 0.7798], ["C", "2i", 0.2516, 0.094, 0.36], ["C", "2i", 0.3738, 0.1888, 0.8754], ["H", "2i", 0.3941, 0.1509, 1.0137], ["H", "2i", 0.4022, 0.7769, 0.5081], ["H", "2i", 0.4473, 0.354, 0.8902], ["H", "2i", 0.477, 0.1333, 0.7957], ["H", "2i", 0.5022, 0.3799, 0.3818], ["O", "2i", 0.0303, 0.2149, 0.7108], ["N", "2i", 0.2106, 0.9048, 0.3765], ["N", "2i", 0.4608, 0.2551, 0.4394], ["I", "2i", 0.0067, 0.3571, 0.2083]], "relaxed_in": "r²SCAN+rVV10", "starting_structure": "a measured one from the Crystallography Open Database"}, "values": {"gap_slope_with_pressure_meV_per_GPa": -58.1, "gap_slope_with_log_volume_eV": 0.66, "least_direct_gap_slope_with_log_volume_eV": 0.44, "hydrostatic_bulk_modulus_GPa": 11.3}, "ground_state": {"method": "r²SCAN+rVV10", "program": "dft", "energy_above_hull_meV_per_atom": 380, "band_gap_eV": 3.66, "band_gap_with_spin_orbit_eV": 3.65, "magnetic_order": "none"}, "notes_on_the_results": {"notes": ["With 2% less and more volume (steps of 0.02 in ln V), and the shape and atoms relaxed, the pressure changes by +0.24 and −0.21 GPa, which is a bulk modulus of 11.3 GPa. Each 1% of volume changes a by 0.08%, b by 0.19% and c by 0.54%, and the angles too.", "The r²SCAN+rVV10 gap changes by −14 meV when squeezed and by +13 meV when stretched, so dE/d ln V is 0.66 eV and dE/dP is −58.1 meV per GPa.", "The least direct gap changes by −9 meV when squeezed and by +8 meV when stretched, so its dE/d ln V is 0.44 eV and its dE/dP is −38.5 meV per GPa.", "A slope of under 1 eV in the volume is within the method's error, so even its sign is unsure.", "The remaining notes are on the crystal's structure and ground state.", "Its volume ends 6% smaller than in the measured structure from which it began. The calculation leaves out thermal and zero-point expansion."]}, "run_times": {"this_property": ["r²SCAN+rVV10 relaxation in a fixed cell, 11 runs (26 atoms, 140 k-points): from 12 s (1 step) to 55 s (10 steps) on 16 vCPUs, summing to 6.2 min.", "r²SCAN+rVV10 single point with band energies, 3 runs (26 atoms, 36 k-points): from 6 s (bands at 70 k-points) to 11 s (bands at 84 k-points) on 16 vCPUs (AMD EPYC), summing to 26 s.", "Together these used 1.8 vCPU-hours."]}}